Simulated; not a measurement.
{"property": "segregation of a dopant, solute or vacancy to a planar fault", "host": "Ru", "host_structure": "fcc", "fault": "coherent twin boundary on (1 1 1)", "guest": "Re on a site of Ru", "series": ["Guests on sites of Ru at the coherent twin boundary on (1 1 1) in fcc Ru"], "definition": "A segregation energy is that of the cell with the guest at a site, less that with it at the reference, 8.7 Å from the fault's middle. A negative one means that the fault binds the guest.", "method": "r²SCAN, with plane waves and PAW, in a fixed periodic cell of 192 sites, in which the faults lie 17 Å apart and the guest 9.3 Å from its images. The learned potential PET-MAD, which knows no charge, relaxed 15 starts, with the guest or its neighbours pushed off each site. r²SCAN relaxed every atom, from each ideal site, keeping each start's symmetry. The plane waves faded out smoothly about a cutoff of 450 eV, with Gaussian smearing of 0.2 eV, and energies are taken to zero width. It was relaxed on 4×4×1 k-points, and its energy is on 7×7×2. The DFT code's search for lower electronic states ran on each final structure, on the coarser mesh, and included magnetic ones. PBEsol and RPBE repeated the main sites as single points on r²SCAN's structures, at 360 and 360 eV. The structures were scaled by 0.996 for PBEsol and 1.012 for RPBE, which brings the pure host to that functional's own volume. There is no spin–orbit coupling, and no vibration or temperature. Neighbours are listed out to 3.27 Å, or to 1.22 times the nearest one's distance if that is more.", "known_errors": "No segregation energy has been checked directly. The changes that they imply in an intrinsic fault's energy missed their check against four measured alloys of Cu and Ag, with 5 to 10% of solute: all fell, as measured, but the median error was 75% (8 mJ/m²), and the three of Cu fell too far. Wider or longer cells, or denser k-meshes, moved the energies of ten substitutional solutes in nonmagnetic elemental metals by 0.005 eV (5%) on average, and at most by 0.02. Larger cells weren't tried in compounds. A search with three times the starts and no symmetry changed one of 13 cases drawn at random, none of them an interstitial, by over 0.01 eV. That was Ni in TiN, by 0.06, which can leave its site in several directions. A metal's expansion is an estimate, corrected by the finer mesh's stress and a guessed stiffness, and can differ by 0.05 Å from its relaxed structure's.", "segregation_energy_on_the_site_nearest_the_fault's_middle_eV": {"r2SCAN": -0.087, "PBEsol": -0.072, "RPBE": -0.085}, "agreement": "The methods agree on the sign. They span 0.015, or 18% of their mean size.", "sites": [{"height_ang": 0.0, "segregation_energy_eV": {"r2SCAN": -0.087, "PBEsol": -0.072, "RPBE": -0.085}, "r2SCAN": {"without_the_guest": {"stacking": "hexagonal", "neighbours_ang": "6 Ru at 2.638, 6 Ru at 2.677", "bader_charge_e": 0.01}, "neighbours_ang": "6 Ru at 2.637, 6 Ru at 2.679", "move_off_the_site_ang": 0.0, "bader_charge_e": 0.38, "segregation_on_the_coarser_mesh_eV": -0.085}}, {"height_ang": -2.14, "segregation_energy_eV": {"r2SCAN": -0.046, "PBEsol": -0.041, "RPBE": -0.041}, "r2SCAN": {"without_the_guest": {"stacking": "cubic", "neighbours_ang": "3 Ru at 2.638, 6 Ru at 2.677, 3 Ru at 2.709", "bader_charge_e": 0.0}, "neighbours_ang": "3 Ru at 2.636, 6 Ru at 2.677, 3 Ru at 2.714", "move_off_the_site_ang": 0.01, "bader_charge_e": 0.34, "segregation_on_the_coarser_mesh_eV": -0.044}}, {"height_ang": -4.36, "segregation_energy_eV": {"r2SCAN": 0.002}, "r2SCAN": {"without_the_guest": {"stacking": "cubic", "neighbours_ang": "3 Ru at 2.661, 6 Ru at 2.677, 3 Ru at 2.709", "bader_charge_e": -0.01}, "neighbours_ang": "3 Ru at 2.658, 6 Ru at 2.674, 3 Ru at 2.715", "move_off_the_site_ang": 0.01, "bader_charge_e": 0.33, "segregation_on_the_coarser_mesh_eV": 0.004}}, {"height_ang": -6.53, "segregation_energy_eV": {"r2SCAN": -0.017}, "r2SCAN": {"without_the_guest": {"stacking": "cubic", "neighbours_ang": "3 Ru at 2.661, 6 Ru at 2.677, 3 Ru at 2.682", "bader_charge_e": 0.01}, "neighbours_ang": "3 Ru at 2.658, 6 Ru at 2.676, 3 Ru at 2.684", "move_off_the_site_ang": 0.0, "bader_charge_e": 0.35, "segregation_on_the_coarser_mesh_eV": -0.015}}, {"height_ang": -8.72, "role": "the reference", "stands_at_eV": 0.0, "r2SCAN": {"without_the_guest": {"stacking": "cubic", "neighbours_ang": "6 Ru at 2.677, 6 Ru at 2.682", "bader_charge_e": 0.0}, "neighbours_ang": "6 Ru at 2.675, 6 Ru at 2.682", "move_off_the_site_ang": 0.0, "bader_charge_e": 0.34}}], "change_in_the_fault's_energy_for_each_percent_of_those_sites_mJ_per_m2": {"about": "It's an estimate for dilute guests spread at random, with no segregation. One part sums the energies on the 5 atomic planes of Ru nearest the fault, and is uncertain by about 2.2, from the reference alone. The other is from the fault's own stress, as each per cent changes the lattice by +0.028%, taken as alike along all axes.", "r2SCAN": -5.6, "its_parts": {"from_the_sites": -4.5, "from_the_lattice": -1.1}}, "relaxation_volume_at_the_reference_from_the_cell's_pressure_r2SCAN_ang3": 1.1, "clean_fault_r2SCAN": {"energy_mJ_per_m2": -252, "expansion_along_the_normal_ang": -0.04, "volume_for_each_site_ang3": 13.53}, "perfect_crystal_r2SCAN": {"space_group": "Fm-3m (225)", "unstrained_cell_to_which_the_indices_refer": {"a_ang": 3.786, "b_ang": 3.786, "c_ang": 3.786, "alpha": 90.0, "beta": 90.0, "gamma": 90.0}, "bulk_modulus_at_fixed_shape_and_sites_GPa": 332}, "structures_r2SCAN": {"about": "The atoms are those nearest the guest, in Å from it, with z along the fault's normal.", "cell_ang": [[8.031, -4.636, 0.0], [0.0, 9.273, 0.0], [0.0, 0.0, 34.883]], "at_a_height_of_0.0_ang": ["Re 0.000 0.000 0.000", "Ru -1.339 0.773 -2.136", "Ru -1.339 0.773 2.136", "Ru 0.000 -1.546 -2.136", "Ru 0.000 -1.546 2.136", "Ru 1.339 0.773 -2.136", "Ru 1.339 0.773 2.136", "Ru 1.335 2.323 0.000", "Ru 2.679 -0.005 0.000", "Ru -1.344 -2.318 0.000", "Ru 1.344 -2.318 0.000", "Ru -2.679 -0.005 0.000", "Ru -1.335 2.323 0.000", "Ru -2.675 -1.545 -2.141", "Ru -2.675 -1.545 2.141", "Ru 2.675 -1.545 -2.141", "Ru 2.675 -1.545 2.141", "Ru 0.000 3.089 -2.141", "Ru 0.000 3.089 2.141", "Ru -2.679 3.093 -2.137", "Ru -2.679 3.093 2.137", "Ru 1.339 -3.866 -2.137", "Ru 1.339 -3.866 2.137", "Ru -1.337 -0.772 -4.364", "Ru -1.337 -0.772 4.364", "Ru 0.000 1.544 -4.364", "Ru 0.000 1.544 4.364", "Ru 1.337 -0.772 -4.364", "Ru 1.337 -0.772 4.364", "Ru -4.015 -2.318 0.000"], "at_the_reference": ["Re 0.000 0.000 0.000", "Ru 1.337 2.316 0.000", "Ru 2.675 0.000 0.000", "Ru -1.337 -2.316 0.000", "Ru 1.337 -2.316 0.000", "Ru -2.675 0.000 0.000", "Ru -1.337 2.316 0.000", "Ru 1.337 0.772 -2.193", "Ru -1.337 -0.772 2.193", "Ru 1.337 -0.772 2.193", "Ru 0.000 -1.544 -2.193", "Ru 0.000 1.544 2.193", "Ru -1.337 0.772 -2.193", "Ru 2.678 1.546 2.194", "Ru -2.678 -1.546 -2.194", "Ru 0.000 -3.092 2.194", "Ru 2.678 -1.546 -2.194", "Ru -2.678 1.546 2.194", "Ru 0.000 3.092 -2.194", "Ru 1.338 0.772 4.362", "Ru -1.338 -0.772 -4.362", "Ru 0.000 -1.545 4.362", "Ru 1.338 -0.772 -4.362", "Ru -1.338 0.772 4.362", "Ru 0.000 1.545 -4.362", "Ru 4.015 2.318 0.000", "Ru 0.000 4.636 0.000", "Ru 4.015 -2.318 0.000", "Ru 2.679 -3.091 2.193", "Ru 1.338 -3.866 -2.193"]}, "run_times": ["r²SCAN relaxation of the perfect crystal, in the DFT code (1 atoms): 14 s on 8 vCPUs (AMD EPYC).", "r²SCAN relaxation of a fault, with single points of it and of the perfect crystal, in the DFT code (16 atoms): 452 s on 16 vCPUs (AMD EPYC).", "a search of a guest's sites and forms on the learned potential PET-MAD (192 atoms): 81 s on 16 vCPUs (AMD EPYC).", "r²SCAN runs of the wide cell without a guest, in the DFT code, 2 runs (192 atoms): 138 to 582 s each on 16 vCPUs (AMD EPYC, Intel Xeon).", "r²SCAN relaxation and single point of a guest at one site, in the DFT code, 5 runs (192 atoms): 1,233 to 3,830 s each on 32 vCPUs (AMD EPYC, Intel Xeon).", "PBEsol search for the perfect crystal's volume, in the DFT code (1 atoms): 8 s on 8 vCPUs (AMD EPYC).", "PBEsol single points on r²SCAN's structures, in the DFT code, 3 runs (192 atoms): 897 to 1,895 s each on 16 vCPUs (AMD EPYC 9755, Intel Xeon 6975P-C).", "RPBE search for the perfect crystal's volume, in the DFT code (1 atoms): 7 s on 8 vCPUs (AMD EPYC).", "RPBE single points on r²SCAN's structures, in the DFT code, 3 runs (192 atoms): 1,643 to 2,453 s each on 16 vCPUs (AMD EPYC 9755, Intel Xeon 6975P-C)."]}